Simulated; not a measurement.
{"formula": "V3NiAu", "space_group": "I4mm", "property": "plasma frequency and Fermi velocity", "method": {"name": "r²SCAN", "program": "The DFT code and BoltzTraP2 26.3.1", "known_error": "In our tests on 28 metals, its plasma frequencies missed the measured ones by 13% in the median and were mostly too high, most of all in the magnets Fe and FeSn, at 1.7 and 2.6 times the measured."}, "notes": ["BoltzTraP2 interpolated the bands from 1717 irreducible k-points. The sums over the Fermi surface are at 300 K, without spin–orbit coupling. The plasma frequency is Drude's, unscreened. All electrons are taken to have one mean free path λ, which isn't calculated. Correlations that make electrons heavier are left out.", "These are the figures of the magnetic order that is given, and can change much with that order.", "The remaining notes are on the crystal's structure and ground state.", "r²SCAN can give a metal moments that are too large, or that the real one lacks, and can choose the wrong order."], "values": {"plasma_frequency_eV": 2.93, "rms_fermi_velocity_1e5_m_per_s": 2.35, "resistivity_times_mean_free_path_1e-16_ohm_m2": 14.9, "lowest_plasma_frequency_eV": 1.78, "highest_plasma_frequency_eV": 3.36, "resistivity_times_mean_free_path_along_best_axis_1e-16_ohm_m2": 11.6, "resistivity_times_mean_free_path_along_worst_axis_1e-16_ohm_m2": 35.6}, "structure": {"cell": {"a": 3.04, "c": 14.673}, "sites": [["V", "2a", 0, 0, 0], ["V", "2a", 0, 0, 0.1947], ["V", "2a", 0, 0, 0.5945], ["Ni", "2a", 0, 0, 0.7769], ["Au", "2a", 0, 0, 0.3871]], "relaxed_in": "r²SCAN", "starting_structure": "a calculated one from the Open Quantum Materials Database"}, "ground_state": {"method": "r²SCAN", "program": "dft", "energy_above_hull_meV_per_atom": 45, "magnetic_order": "antiferromagnetic"}, "notes_on_the_results": {"notes": ["The plasma frequency is 3.36 eV in the ab plane and 1.78 along c, with a root mean square of 2.93. On their own k-mesh, these sums have 0.81 states per eV and atom at the Fermi level.", "The resistivity times λ is 11.6 × 10⁻¹⁶ Ω m² in the ab plane and 35.6 along c, with a harmonic mean of 14.9."]}, "run_times": {"this_property": ["r²SCAN single point with band energies, 10 runs (10 atoms, 800 k-points, spin-polarised): from 33 s (bands at 116 k-points) to 68 s (bands at 572 k-points) on 16 vCPUs (AMD EPYC), summing to 8.8 min.", "BoltzTraP2, band interpolation and Boltzmann transport, 4 runs (10 atoms, 16 bands): from 5 s (264 irreducible k-points) to 19 s (1,717 irreducible k-points) on 4 vCPUs (AMD EPYC), summing to 37 s.", "Together these used 2.4 vCPU-hours."]}}